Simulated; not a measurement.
{"formula": "YHfSn", "space_group": "P4/nmm", "property": "plasma frequency and Fermi velocity", "method": {"name": "r²SCAN", "program": "The DFT code and BoltzTraP2 26.3.1", "known_error": "In our tests on 28 metals, its plasma frequencies missed the measured ones by 13% in the median and were mostly too high, most of all in the magnets Fe and FeSn, at 1.7 and 2.6 times the measured."}, "notes": ["BoltzTraP2 interpolated the bands from 324 irreducible k-points. The sums over the Fermi surface are at 300 K, without spin–orbit coupling. The plasma frequency is Drude's, unscreened. All electrons are taken to have one mean free path λ, which isn't calculated. Correlations that make electrons heavier are left out.", "These are the figures of the magnetic order that is given, and can change much with that order."], "caution": "The crystal's structure or ground state is in some doubt; see the notes after the results.", "structure": {"origin_choice": 2, "cell": {"a": 4.356, "c": 8.166}, "sites": [["Y", "2c", 0.25, 0.25, 0.3383], ["Hf", "2a", 0.75, 0.25, 0], ["Sn", "2c", 0.25, 0.25, 0.7353]], "relaxed_in": "r²SCAN", "starting_structure": "a calculated one from the Open Quantum Materials Database"}, "values": {"plasma_frequency_eV": 2.66, "rms_fermi_velocity_1e5_m_per_s": 3.52, "resistivity_times_mean_free_path_1e-16_ohm_m2": 25.8, "lowest_plasma_frequency_eV": 1.55, "highest_plasma_frequency_eV": 3.06, "resistivity_times_mean_free_path_along_best_axis_1e-16_ohm_m2": 19.6, "resistivity_times_mean_free_path_along_worst_axis_1e-16_ohm_m2": 69.6, "spin_polarisation_of_current_percent": 2}, "ground_state": {"method": "r²SCAN", "program": "dft", "energy_above_hull_meV_per_atom": 17, "magnetic_order": "ferromagnetic", "kind_of_order_is_decided_in_this_method": false}, "notes_on_the_results": {"notes": ["The plasma frequency is 3.06 eV in the ab plane and 1.55 along c, with a root mean square of 2.66.", "The resistivity times λ is 19.6 × 10⁻¹⁶ Ω m² in the ab plane and 69.6 along c, with a harmonic mean of 25.8.", "The mean plasma frequency is 1.90 eV for the majority spin and 1.86 eV for the minority spin, which add in squares. In these sums the two spins have 0.24 and 0.33 states per eV and atom, with root-mean-square velocities of 3.88 and 3.23 × 10⁵ m/s. With one relaxation time, the current's spin polarisation is 2%, in favour of the majority spin.", "The remaining notes are on the crystal's structure and ground state.", "The magnetic order is undecided, since the lowest states are too close to rank with confidence. DFT often gives a metal weak moments that the real one lacks, so this one's may not be real."]}, "run_times": {"this_property": ["r²SCAN single point with band energies, 5 runs (6 atoms, 576 k-points, spin-polarised): from 16 s (bands at 60 k-points) to 33 s (bands at 320 k-points) on 16 vCPUs (AMD EPYC), summing to 2.1 min.", "BoltzTraP2, band interpolation and Boltzmann transport, 3 runs (6 atoms): from 4 s (10 bands, 60 irreducible k-points) to 5 s (12 bands, 324 irreducible k-points) on 4 vCPUs (AMD EPYC), summing to 13 s.", "Together these used 34 vCPU-minutes."]}}